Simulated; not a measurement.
{"formula": "Cs5U2S4ICl8", "space_group": "Immm", "property": "vacancy", "of": {"defect": "Cs vacancy", "site": ["Cs", "2a", 0, 0, 0], "charge": 0}, "method": {"name": "r²SCAN+rVV10 supercell, relaxed in a fixed cell", "program": "dft", "known_error": "In 25 pure metals the vacancy's energy was 0.3 eV from the measured one on average and up to 1.1 eV off, and five vacancies other than O's in compounds with a gap were 0.2 to 1.1 eV too low; no alloy or metallic compound was checked, and of magnetic compounds only two oxides, whose O vacancies were 0.3 and 0.9 eV too high."}, "notes": ["It is in an antiferromagnetic supercell of 80 atoms that repeats every 10.8 Å.", "In the compound the chemical potential of Cs is at most its element's, and wherever it is lower, the vacancy costs less by as much.", "Only the neutral defect was calculated, though in a crystal with a gap a charged one may cost less.", "An element's sites are numbered in the order in which the structure lists them.", "The values leave out spin–orbit coupling.", "The remaining notes are on the crystal's structure and ground state.", "A partly filled 5f shell has several states in r²SCAN, and a calculation can end in one that is up to 0.1 eV per atom above the lowest, with another gap and another ranking of the magnetic orders.", "The ground state's moments on uranium are the spins alone, without the orbital moments that spin–orbit coupling brings. The real moments on uranium, and their order, may be quite different, or they may vanish.", "r²SCAN puts the filled 5f levels of uranium too high and the empty ones too low, so the real gap may be much wider than r²SCAN's, as it was by 1.5 to 2 eV in our tests of three dioxides.", "The ground state leaves out spin–orbit coupling, which may narrow its gap.", "r²SCAN+rVV10 can choose the wrong magnetic order, or give one to a crystal that really has none."], "caution": "Some of these results are doubtful; see the notes after them.", "values": {"formation_energy_with_its_atom_put_in_its_element_eV": 3.99, "the_same_with_no_atom_moved_eV": 4.1, "element_as": "bcc Cs (space group Im-3m)", "change_of_net_moment_muB": null}, "structure": {"cell": {"a": 7.429, "b": 10.465, "c": 17.278}, "sites": [["Cs", "2a", 0, 0, 0], ["Cs", "8l", 0, 0.2624, 0.3366], ["U", "4j", 0.5, 0, 0.3914], ["S", "8n", 0.2445, 0.4014, 0], ["I", "2b", 0, 0.5, 0.5], ["Cl", "8l", 0, 0.241, 0.1384], ["Cl", "8m", 0.2551, 0, 0.2782]], "relaxed_in": "r²SCAN+rVV10", "starting_structure": "a calculated one from the Materials Project"}, "ground_state": {"method": "r²SCAN+rVV10", "program": "dft", "energy_above_hull_meV_per_atom": 0, "magnetic_order": "antiferromagnetic"}, "notes_on_the_results": {"notes": ["Of the sites that DFT relaxed, the cheapest is Cs1.", "Relaxing moves the nearest atoms: 4 Cl by 0.07 Å outwards; 2 I by 0.01 Å inwards.", "It has a net moment of 0.17 μB. This cell's electrons don't divide between the spins in whole numbers, as a lone defect's would, so its moment is unsure. The crystal's gap in r²SCAN+rVV10 is 0.93 eV, and the vacancy leaves 1.0 holes in the valence band or near it. Further empty levels lie down to about 0.2 eV under the conduction band. Electrons or holes crowd the band of so small a cell, and an estimate of that, 0.13 eV, has been taken off the energy. Even so, the vacancy's energy can lie 0.5 eV from a lone one's.", "Many real oxides, nitrides and halides trap a hole on one or two anions beside a cation's vacancy, and a functional without exact exchange tends to spread it. So such a vacancy's empty levels may lie much deeper in the gap, and nothing here shows that it is a shallow acceptor.", "A learned potential (PET-OMat) gave DFT its first guesses, and found no other low minimum by pushing the atoms around this vacancy. Also relaxed: Cs2, 0.01 eV higher (its largest move is Cl's 0.18 Å); another Cs2, 0.03 eV higher (its largest move is Cl's 0.17 Å); a third Cs2, 0.04 eV higher (its largest move is Cl's 0.18 Å); a fourth Cs2, 0.05 eV higher.", "The supercell may have ended in another state of the 5f electrons than the perfect crystal, which would shift this energy."]}, "run_times": {"this_property": ["The learned potential PET-OMat, relaxations of a supercell with a vacancy (79 atoms, 5 defect positions): 2.0 min on 16 vCPUs (AMD EPYC).", "r²SCAN+rVV10 relaxation in a fixed cell, 6 runs (6 k-points, spin-polarised): from 3.6 min to 6.0 min (both of those: 79 atoms, 5 steps) on 16 vCPUs (AMD EPYC), summing to 29 min.", "r²SCAN+rVV10 single point, 17 runs (spin-polarised): from 93 s (80 atoms, 6 k-points) to 13 min (79 atoms, 24 k-points) on 16 vCPUs (AMD EPYC), summing to 1.8 h.", "Together these used 37 vCPU-hours.", "Its runs, timed or not, include those on the perfect crystal, but not any shared ones behind its element's energy."]}}